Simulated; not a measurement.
{"property": "binding energies and charge levels of a defect pair", "host": "diamond", "formula": "C", "space_group": "Fd-3m", "defect": "S on a site of C next to an interstitial H", "symbol": "S_C–H_i", "method": "The defects' values and the gaps are calculated by DFT, and not measured. The main ones are the hybrid HSE06's, with r²SCAN's beside them where those were obtained. The program is the DFT code, a plane-wave PAW code, at 420 eV, with one mean-value k-point in each supercell. In every functional the cell is held at r²SCAN's lattice, and the host's sites and the distances between them are r²SCAN's. At each charge r²SCAN relaxed many starts in the small cell (sites, bonds made or broken, spins and random moves), and the best of those in the main cell. HSE06 then relaxed the best few at the charges that might be stable, with further starts where a carrier might settle on one atom. In the main cell the lowest states' energies add r²SCAN's change from that k-point to a 2×2×2 mesh. Charged cells have Kumagai and Oba's correction (Phys. Rev. B 89, 195205), by our own code, with the static permittivity. Band edges are the perfect crystal's in the same functional, a hybrid's from a coarse mesh plus r²SCAN's change to a fine one, and they aren't shifted to the measured gap. As a check of the size, r²SCAN's lowest structures were relaxed again in the large cell. There is no spin–orbit coupling, dispersion term or vibrational energy. Each run's spin is collinear and fixed. Open shells with no net spin were tried only on dangling bonds in a covalent crystal, or where some moments had turned over by themselves. Holes on separate anions were mostly tried only with parallel spins, so their net spin is undecided.", "known_error": "Against 60 measured levels of pairs, most of them in Si and none a deep one in an oxide, this method's HSE06 missed by 0.09 eV on average and by at most 0.42, so close levels or spins may be in the wrong order, and 14 of the 60 came out metastable or at or beyond a band's edge. Against 18 measured binding energies HSE06 missed by 0.21 eV on average and by at most 0.74, nearly always binding too strongly. Other functionals' values weren't checked against measurements. Levels in wide-gap oxides and nitrides are probably less sure, since they move with the share of exact exchange. The large cell moved about 95% of r²SCAN's levels and bindings by 0.09 eV or less, though it tends to move a layered host's further. Searching 61 defects again, with three times the random moves, found a lower state in HSE06 for 5 of them, by 0.2 to 0.5 eV, and at 7 of 183 stable charges.", "definitions": "The two parts are nearest neighbours of their kinds of site, and an interstitial lies beside its partner or on an atom beside it. A binding energy is the separate parts' energy less the pair's, so it's positive where they attract. At a fixed charge the parts share it in the cheapest way that their counted states allow, which may leave a hole (h⁺) or an electron (e⁻) to the crystal. At a given Fermi level each has its own stable charge, and electrons come and go at that level. A neutral defect is the lowest of its neutral state and its charged ones with their carriers given to the crystal, at the band's edge or self-trapped. Each charge has the lowest sites, shape and spin that were found for it, so a level may join states on unlike sites. Levels are thermodynamic. Stable charges, structures and unlabelled values are HSE06's. A level at or just beyond an edge is of a localised state, and may lie inside the real gap, above all where HSE06's is too narrow. Another functional's values are for the same charges, from its own valence band, and may lie outside its own gap. They're left out where no such state was obtained in it, or its lowest isn't counted. A state isn't counted if a carrier has over 30% of its weight spread on the far half of the atoms, so shallow, hydrogen-like levels are missing, and such a donor or acceptor shows as charged across the gap. Nor is one in which the host breaks down at an extreme charge, by joining its anions with more holes than the parts bring or by further atoms leaving their sites, though most that have a milder charge's shape do count, as do most pairs with v_O at +2. Such states weren't searched in full. A state's energy is its cell's less the perfect cell's, with its electrons exchanged at the valence band's top and no reservoir for its atoms. Its nearest atoms are in Å from its middle. An atom's moment is the spin in its share of the cell, which can be a neighbour's dangling bond's. A small v is a vacancy.", "notes_with_values_in_HSE06_unless_they_name_another_method": [], "band_gap_eV": {"HSE06": 5.3, "r2SCAN": 4.36}, "binding_energies": {"at_fixed_charge": [{"reaction": "S_C(+1) + H_i(0) → S_C–H_i(+1)", "binding_eV": {"HSE06": 3.11, "r2SCAN": 2.86, "r2SCAN_in_the_large_cell": 2.85}}, {"reaction": "S_C(0) + H_i(0) → S_C–H_i(0)", "binding_eV": {"HSE06": 2.84, "r2SCAN": 2.75, "r2SCAN_in_the_large_cell": 2.68}}, {"reaction": "S_C(0) + H_i(-1) → S_C–H_i(-1)", "binding_eV": {"HSE06": 1.53, "r2SCAN": 1.56, "r2SCAN_in_the_large_cell": 1.53}}], "by_fermi_level_in_HSE06": [{"fermi_level": "the valence band's top", "reaction": "S_C(+2) + H_i(+1) + 2 e⁻ → S_C–H_i(+1)", "binding_eV": {"HSE06": -0.89}}, {"fermi_level": "mid-gap", "reaction": "S_C(+1) + H_i(0) → S_C–H_i(+1)", "binding_eV": {"HSE06": 3.11}}, {"fermi_level": "the conduction band's bottom", "reaction": "S_C(-1) + H_i(-1) → S_C–H_i(-1) + e⁻", "binding_eV": {"HSE06": 1.44}}], "between_neutral_defects_in_HSE06": {"binding_eV": {"HSE06": 2.84}, "with_their_carriers_in_the_crystal": []}}, "stable_charges_in_HSE06": [1, 0, -1], "charge_transition_levels": [{"transition": "(+1/0)", "above_valence_band_eV": {"HSE06": 4.03, "r2SCAN": 3.39, "r2SCAN_in_the_large_cell": 3.38}, "below_conduction_band_in_HSE06_eV": 1.27}, {"transition": "(0/-1)", "above_valence_band_eV": {"HSE06": 5.24, "r2SCAN": 4.55, "r2SCAN_in_the_large_cell": 4.5}, "below_conduction_band_in_HSE06_eV": 0.06}], "parts_alone": {"S_C": {"stable_charges_in_HSE06": [2, 1, 0, -1], "charge_transition_levels": [{"transition": "(+2/+1)", "above_valence_band_eV": {"HSE06": 2.47, "r2SCAN": 1.88, "r2SCAN_in_the_large_cell": 1.86}, "below_conduction_band_in_HSE06_eV": 2.84}, {"transition": "(+1/0)", "above_valence_band_eV": {"HSE06": 3.76, "r2SCAN": 3.28, "r2SCAN_in_the_large_cell": 3.21}, "below_conduction_band_in_HSE06_eV": 1.54}, {"transition": "(0/-1)", "above_valence_band_eV": {"HSE06": 5.21, "r2SCAN": 4.43, "r2SCAN_in_the_large_cell": 4.38}, "below_conduction_band_in_HSE06_eV": 0.09}]}, "H_i": {"stable_charges_in_HSE06": [1, 0, -1], "charge_transition_levels": [{"transition": "(+1/0)", "above_valence_band_eV": {"HSE06": 1.54, "r2SCAN": 0.97, "r2SCAN_in_the_large_cell": 0.95}, "below_conduction_band_in_HSE06_eV": 3.77}, {"transition": "(0/-1)", "above_valence_band_eV": {"HSE06": 3.93, "r2SCAN": 3.36, "r2SCAN_in_the_large_cell": 3.34}, "below_conduction_band_in_HSE06_eV": 1.38}]}}, "states": [{"method": "HSE06, with r²SCAN's change to the finer mesh in its energy", "charge": 3, "stable_for_fermi_levels_eV": null, "net_spin_μB": 0, "structure": "One H lies between the sites, with 2 C at 1.12 to 1.19 Å. One S lies on a 4-fold site of C, with 4 C at 1.68 to 1.70 Å. Those two atoms are 2.51 Å apart. Of the host's other atoms, these have drawn apart: C–C from 1.54 to 2.03 Å.", "energy_eV": {"HSE06": -656.918}, "of_which_Kumagai_Oba_correction_eV": 3.096}, {"method": "HSE06, with r²SCAN's change to the finer mesh in its energy", "charge": 2, "stable_for_fermi_levels_eV": null, "net_spin_μB": 1, "structure": "One S lies on a 4-fold site of C, with 4 C at 1.63 to 1.71 Å and 1 H at 2.08 Å. One H lies between the sites, with 2 C at 1.13 to 1.14 Å. Those two atoms are 2.08 Å apart. Of the host's other atoms, these have drawn apart: C–C from 1.54 to 2.27 Å. Its largest moments, in μB, are 0.35 on C, 0.27 on C and 0.12 on H.", "energy_eV": {"HSE06": -657.626}, "of_which_Kumagai_Oba_correction_eV": 1.463}, {"method": "HSE06, with r²SCAN's change to the finer mesh in its energy", "charge": 1, "stable_for_fermi_levels_eV": [0.0, 4.03], "net_spin_μB": 0, "structure": "One S lies on a 4-fold site of C, with 1 H at 1.28 Å and 4 C at 1.71 to 1.80 Å. One H lies between the sites, with 1 S at 1.28 Å and 9 C at 1.65 to 1.91 Å. Those two atoms are 1.28 Å apart.", "energy_eV": {"HSE06": -658.338}, "of_which_Kumagai_Oba_correction_eV": 0.425, "nearest_atoms": ["S 0.37 0.37 -0.37", "H -0.37 -0.37 0.37", "C 0.51 -1.35 1.36", "C -1.36 -1.36 -0.51", "C -1.36 0.51 1.36", "C -0.52 -0.52 -1.52", "C 1.52 -0.52 0.52", "C -0.52 1.52 0.52", "C 1.41 1.41 -1.41", "C -0.41 -2.22 0.41", "C -0.41 -0.41 2.23", "C -2.23 -0.41 0.41"]}, {"method": "HSE06, with r²SCAN's change to the finer mesh in its energy", "charge": 0, "stable_for_fermi_levels_eV": [4.03, 5.24], "net_spin_μB": 1, "structure": "One S lies on a 4-fold site of C, with 1 H at 1.28 Å and 4 C at 1.71 to 1.79 Å. One H lies between the sites, with 1 S at 1.28 Å and 9 C at 1.64 to 1.92 Å. Those two atoms are 1.28 Å apart. Its largest moments, in μB, are 0.34 on S and 0.10 on C.", "energy_eV": {"HSE06": -654.304}, "of_which_Kumagai_Oba_correction_eV": 0, "nearest_atoms": ["S -0.35 0.38 -0.38", "H 0.35 -0.38 0.38", "C 1.28 0.47 1.42", "C 1.28 -1.43 -0.48", "C -0.56 -1.39 1.39", "C 0.43 1.50 0.64", "C 0.42 -0.65 -1.51", "C -1.47 1.36 -1.36", "C -1.55 -0.56 0.55", "C 2.15 -0.46 0.46", "C 0.35 -0.46 2.27", "C 0.35 -2.28 0.46"]}, {"method": "HSE06, with r²SCAN's change to the finer mesh in its energy", "charge": -1, "stable_for_fermi_levels_eV": [5.24, 5.3], "net_spin_μB": 0, "structure": "One S lies on a 4-fold site of C, with 1 H at 1.28 Å and 4 C at 1.72 to 1.87 Å. One H lies between the sites, with 1 S at 1.28 Å and 9 C at 1.64 to 1.93 Å. Those two atoms are 1.28 Å apart.", "energy_eV": {"HSE06": -649.061}, "of_which_Kumagai_Oba_correction_eV": 0.184, "nearest_atoms": ["S -0.32 0.39 -0.39", "H 0.32 -0.39 0.39", "C 1.22 0.44 1.48", "C 1.22 -1.48 -0.45", "C 0.37 1.48 0.74", "C 0.36 -0.74 -1.48", "C -0.61 -1.42 1.42", "C 2.09 -0.50 0.50", "C -1.54 1.32 -1.33", "C -1.58 -0.59 0.58", "C 0.30 -0.49 2.31", "C 0.30 -2.32 0.49"], "next_state_found": {"method": "HSE06", "higher_by_eV": {"HSE06": 0.37}, "net_spin_μB": 0, "structure": "One H lies between the sites, with 2 C at 1.08 to 1.28 Å. One S lies on a 4-fold site of C, with 4 C at 1.59 to 1.77 Å. Those two atoms are 2.13 Å apart. Of the host's other atoms, these have drawn apart: C–C from 1.54 to 2.36 Å."}}, {"method": "HSE06, with r²SCAN's change to the finer mesh in its energy", "charge": -2, "stable_for_fermi_levels_eV": null, "net_spin_μB": 1, "structure": "One H lies between the sites, with 1 C at 1.09 Å. One S lies 0.36 Å from a 4-fold site of C, with 4 C at 1.64 to 1.95 Å and 1 H at 1.84 Å. One C lies 0.81 Å from a 4-fold site of C, with 2 C at 1.30 to 1.38 Å and 1 S at 1.64 Å. A 4-fold site of C is empty, 0.77 Å from the H, 1.24 Å from the S and 1.39 Å from the C. Of the host's other atoms, these have drawn apart: C–C from 1.54 to 2.29 Å. Its largest moments, in μB, are 0.27 on C, 0.13 on C and 0.12 on C.", "energy_eV": {"HSE06": -642.906}, "of_which_Kumagai_Oba_correction_eV": 1.018}], "search": {"charges_tried": [-3, -2, -1, 0, 1, 2, 3, 4, 5], "r2SCAN_relaxations_in_the_small_cell": 462, "r2SCAN_relaxations_in_the_main_cell": 32, "HSE06_relaxations": 11}, "host_crystal": {"lattice": "relaxed in r²SCAN", "primitive_cell_Å": ["0.0000 1.7800 -1.7800", "-1.7800 -1.7800 0.0000", "0.0000 1.7800 1.7800"], "atoms_Å": ["C -1.3350 0.4450 -1.3350", "C -0.4450 1.3350 1.3350"], "static_permittivity_in_r2SCAN_xx_yy_zz": [5.8, 5.8, 5.8], "supercells": {"small": {"atoms": 96, "nearest_image_Å": 8.7}, "main": {"atoms": 216, "nearest_image_Å": 10.7, "matrix": [[-3, 0, 3], [-3, 0, -3], [-3, -6, -3]], "k_point": [0.23, -0.23, -0.25]}, "large": {"atoms": 512, "nearest_image_Å": 14.2}}}, "run_times": ["search of many r²SCAN relaxations, four at a time, in the small cell, 13 runs (96 to 97 atoms): 265 to 943 s each on 16 vCPUs (AMD EPYC, Intel Xeon).", "r²SCAN relaxation, in the main cell, 33 runs: 25 to 142 s each on 8 vCPUs (AMD EPYC, Intel Xeon).", "HSE06 band edges, in the primitive cell (2 atoms): 8 s on 32 vCPUs (AMD EPYC).", "r²SCAN band edges, in the primitive cell, 2 runs (2 atoms): 6 to 27 s each on 32 vCPUs (AMD EPYC).", "HSE06 relaxation, in the main cell, 12 runs: 4 to 13 s each on one H100.", "r²SCAN single point, in the main cell on 2×2×2 k-points, 17 runs: 34 to 104 s each on 16 vCPUs (AMD EPYC).", "r²SCAN single point, in the main cell, 7 runs: 22 to 55 s each on 8 vCPUs (AMD EPYC, Intel Xeon).", "r²SCAN relaxation, in the large cell: 44 s on 32 vCPUs (AMD EPYC).", "r²SCAN relaxation, in the large cell, 4 runs: 5 to 9 s each on one H100."]}